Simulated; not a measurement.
{"formula": "La2IrAgAl", "space_group": "P2_1/m", "property": "electric field gradients and quadrupole couplings", "method": {"name": "r²SCAN", "program": "dft", "known_error": "These runs use's own PAW data, which differ from the ground state's."}, "notes": ["The gradients are for atoms at rest. Vzz is the tensor's principal value of largest size. A coupling is the size of eQVzz/h, for the isotope's tabulated quadrupole moment Q (Stone, IAEA, INDC(NDS)-0833, 2021). A site's number counts its element's sites in the structure's order.", "Spin–orbit coupling is left out, which can move the gradients at and beside Ir. In our tests it moved some heavy elements' by next to nothing, and Bi's in Bi₂Se₃ by over half."], "caution": "Some of these results are doubtful; see the notes after them.", "values": {"sites": {"La1": {"Vzz_1e21_V_per_m2": 6.26, "asymmetry": 0.23, "isotope": "139La", "quadrupole_coupling_size_MHz": 31.2, "highest_NQR_line_MHz": 6.65}, "La2": {"Vzz_1e21_V_per_m2": 9.99, "asymmetry": 0.57, "isotope": "139La", "quadrupole_coupling_size_MHz": 49.8, "highest_NQR_line_MHz": 10.3}, "Ir": {"Vzz_1e21_V_per_m2": -30.1, "asymmetry": 0.84, "Vzz_axis": "towards a neighbouring Al", "isotope": "191Ir", "quadrupole_coupling_size_MHz": 594, "highest_NQR_line_MHz": 330}, "Ag": {"Vzz_1e21_V_per_m2": 10.0, "asymmetry": 0.26}, "Al": {"Vzz_1e21_V_per_m2": -2.72, "asymmetry": 0.21, "isotope": "27Al", "quadrupole_coupling_size_MHz": 9.66, "highest_NQR_line_MHz": 2.87}}}, "structure": {"cell": {"a": 7.658, "b": 4.477, "c": 7.74, "beta": 110.65}, "sites": [["La", "2e", 0.1141, 0.25, 0.3437], ["La", "2e", 0.2815, 0.25, 0.9606], ["Ir", "2e", 0.868, 0.25, 0.8919], ["Ag", "2e", 0.652, 0.25, 0.3471], ["Al", "2e", 0.5493, 0.25, 0.6559]], "relaxed_in": "r²SCAN", "starting_structure": "a calculated one from the Alexandria database"}, "ground_state": {"method": "r²SCAN", "program": "dft", "energy_above_hull_meV_per_atom": 64, "magnetic_order": "none"}, "notes_on_the_results": {"notes": ["By Löwdin's projections in the DFT code, Ir's d orbitals hold 8.07 electrons, and dxy + dx²−y² − (dxz + dyz)/2 − dz² is +0.01, with z along the axis of Vzz. These counts move charge from anions to cations, so they compare only between sites with like neighbours, and to about 0.03 electron. A positive imbalance makes Vzz more positive, but uneven p orbitals, which aren't counted, often outweigh it.", "The gradient at Ir is less sure than the known error says.", "At La1, La2, Ag and Al, a coarser mesh of k-points may change the gradient by up to a quarter, or by 0.04 × 10²¹ V/m² where it is small.", "Where the asymmetry is near 1, Vzz's sign and axis say little."]}, "run_times": {"this_property": ["r²SCAN single point with electric field gradients (10 atoms, 1,584 k-points): 61 s on 16 vCPUs (Intel Xeon).", "r²SCAN single point with electric field gradients on a coarser k-mesh as a check (10 atoms, 792 k-points): 2.6 min on 4 vCPUs (Intel Xeon).", "r²SCAN single point (10 atoms, 378 k-points): 21 s on 16 vCPUs (AMD EPYC).", "Together these used 32 vCPU-minutes."]}}